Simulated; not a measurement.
{"what": "The least recoil energy that knocks Ga off a surface, as in sputtering and in the ion step of plasma atomic layer etching", "surface": "bare GaN(10-10)", "kick": "It's given to the Ga atom, along the outward normal.", "series": "Other records change the material, its ending, the modifier, its coverage, the kicked atoms or the angle.", "method": "Born–Oppenheimer molecular dynamics in plane-wave PAW DFT, with r²SCAN in VASP, a cutoff of 400 eV and no dipole correction. It has Γ alone, Gaussian smearing of 0.08 eV, whose free energy it follows, and the PAW files Ga_d and N.", "search": "The kicked atoms are given one common velocity, and the rest start still, at 0 K. Velocity Verlet moves them on VASP's forces, with no thermostat and a time step that keeps each move under about 0.1 Å. As bonds stretch, the electrons are solved again from spin-polarised starts, and a lower state is taken. A trial near the threshold then goes back to about where that state became the lower. The energy that it still gains is added to the outward motion of the kicked atoms and their ligands. A trial ends once the leading atom has turned back, or has come clear, with whatever it carries, by 2.5 Å more than the covalent radii's sum and at least 4 Å, or by 0.8 Å less once it's over the whole slab and pulled by under 0.2 eV/Å. One that does neither in 1.6 ps or 700 steps, or that nears the slab's next image, counts as not leaving. One that is clear counts as leaving if it has energy to spare. That is its kinetic energy along the normal, less the binding that remains and the numerical drift of the total energy, of which a hot molecule, or one with atoms that weren't kicked, is charged only its rise's share. The binding comes from the slab and the fragment calculated apart, each neutral and as it stands. Kicks are tried until one that takes it off and one that doesn't lie within 6%. That assumes that a stronger kick never does less, which can fail where the atom runs into others or can take them with it. Where that seemed likely, a weaker kick was tried too.", "limits": "This is one site and one direction, and counts only the first flight. What leaves is taken to be neutral, and the electrons stay in their lowest state that was found. Their total spin is free to change, which a real flight may be too quick for, and would then cost more. There are no vibrations, which would spread the threshold, and no spin–orbit coupling, which would lower it for a heavy open-shell atom. It isn't the ion energy at which sputtering begins, since an ion passes on only part of its energy, and that has to be turned outwards.", "check_against_measurements": "Three thresholds in r²SCAN were checked against electron-beam damage. A threshold's largest part is the energy to free an atom, which was checked by 24 elements' cohesive energies, without zero-point or spin–orbit terms. In r²SCAN those are a mean of 0.36 eV (6%) off, and the differences between elements 0.51 eV (25%), of which 94% have the right sign. The three thresholds meet the marks that were set beforehand, and those differences miss theirs, of 20%. Neither check has a surface of this sort, so it's unchecked.", "slab": "Ga₄₈N₄₈, over 99 Å². The slab was cut from the bulk crystal, with 4 bilayers and a bare, relaxed back. The lowest 2 are held. Its lattice is r²SCAN+rVV10's, from our DFT code. Its free atoms were relaxed in r²SCAN in VASP, to a largest force of 0.04 eV/Å.", "threshold_in_r²SCAN": {"eV": 10.2, "between_eV": [9.763, 10.3], "found": "where the spare energy vanishes, by interpolation", "the_Ga_leaves_just_above_it_as": "Ga", "ratio_to_the_frozen_removal_energy": 1.14}, "the_kicked_atoms": {"about": "In r²SCAN, before the kick. Bonds are judged by distance, up to 1.25 times the covalent radii's sum, but none is counted between a compound's cations, and only one for an H on a non-metal. Bader's charges scatter by about 0.1 e between like atoms.", "kicked_mass_Da": 69.7, "depth_of_the_Ga_under_the_highest_atom_Å": 0.26, "bonds_to_the_rest_Å": {"Ga–N": [1.81, 1.9, 1.9]}, "Bader_charges_e": {"the_kicked_Ga": 1.49, "mean_of_the_atoms_that_hold_it": {"N": -1.55}}, "the_slab's_gap_on_these_k_points_eV": 1.92}, "frozen_removal_energy": {"about": "The energy to take the kicked atoms far away with every atom frozen, theirs and the slab's, as single points on the r²SCAN structure. The slab and the free atoms are each neutral, and each the lowest that a few starting spins led to. The other methods start from r²SCAN's electronic states, and only rVV10 has long-range dispersion. Nothing relaxes, so it's more than a desorption energy.", "eV": {"r²SCAN": 8.93, "r²SCAN+rVV10": 9.19, "PBEsol": 9.34, "RPBE": 7.7, "HSE06": 9.19}, "the_methods": "agree that it costs energy", "spread_eV": 1.64, "spread_%_of_r²SCAN's": 18.3, "moments_in_r²SCAN_μB": {"free Ga": 1, "the slab that is left": 3.0}}, "trials_in_r²SCAN": [{"kick_eV": 9.763, "outcome": "Ga comes clear, but would fall back", "after_fs": 186, "steps_calculated": 77, "highest_rise_Å": 4.71, "kinetic_energy_along_the_normal_eV": 0.49, "binding_that_remains_eV": 0.95, "spare_eV": -0.48, "gained_by_changes_of_spin_state_eV": 0.02, "drift_of_the_total_energy_%_of_the_kick": 0.2}, {"kick_eV": 10.3, "outcome": "Ga leaves", "after_fs": 161, "steps_calculated": 69, "highest_rise_Å": 4.75, "kinetic_energy_along_the_normal_eV": 1.04, "binding_that_remains_eV": 0.86, "spare_eV": 0.17, "gained_by_changes_of_spin_state_eV": 0.03, "drift_of_the_total_energy_%_of_the_kick": 0.0}, {"kick_eV": 10.87, "outcome": "Ga leaves", "after_fs": 146, "steps_calculated": 65, "highest_rise_Å": 4.8, "kinetic_energy_along_the_normal_eV": 1.6, "binding_that_remains_eV": 0.86, "spare_eV": 0.73, "gained_by_changes_of_spin_state_eV": 0.03, "drift_of_the_total_energy_%_of_the_kick": 0.1}, {"kick_eV": 12.8, "outcome": "Ga leaves", "after_fs": 113, "steps_calculated": 53, "highest_rise_Å": 4.71, "kinetic_energy_along_the_normal_eV": 3.6, "binding_that_remains_eV": 0.96, "spare_eV": 2.66, "gained_by_changes_of_spin_state_eV": 0.32, "drift_of_the_total_energy_%_of_the_kick": -0.1}], "the_slowest_flight_that_left": {"about": "In r²SCAN, after the kick of 10.3 eV. The rise, the kinetic energy and the pull are along the normal, for the centre of mass of the kicked atoms with any ligands that hung on them, less any that have broken away. Their moment is that within the PAW spheres, which hold only part of it.", "columns": ["fs", "rise_Å", "kinetic_energy_eV", "the_cell's_potential_energy_eV", "pull_back_eV_per_Å", "moment_μB"], "rows": [[9.87, 0.52, 9.24, 1.0, 3.68, 0.0], [21.14, 1.05, 7.03, 3.02, 3.77, 0.28], [34.19, 1.58, 5.25, 4.66, 1.88, 0.05], [46.35, 2.03, 4.5, 5.15, 1.85, 0.02], [62.44, 2.56, 3.49, 6.12, 1.84, 0.02], [79.28, 3.05, 2.66, 7.09, 1.52, 0.02], [98.93, 3.55, 1.97, 7.39, 1.21, 0.02], [121.38, 4.03, 1.45, 8.32, 0.88, 0.05], [146.64, 4.51, 1.13, 8.36, 0.44, 0.12]], "hardest_pull_eV_per_Å": 4.72, "at_a_rise_of_Å": 0.87, "as_Ga_comes_clear": {"angle_from_the_normal_deg": 20, "kinetic_energy_of_its_sideways_motion_eV": 0.13, "kinetic_energy_of_the_slab_eV": 0.47, "largest_move_of_an_atom_of_the_slab_Å": 0.49}}, "least_energy_of_a_particle_that_could_give_the_kick": {"about": "By the kinematics of one elastic head-on collision, from the r²SCAN threshold. They hold only for one direct hit from behind the atom, as by an electron that has crossed a thin foil, and aren't thresholds for a plasma's ions.", "an_ion_eV": {"He": 49.5, "Ne": 14.6, "Ar": 11.0, "Kr": 10.2, "Xe": 11.2}, "an_electron_keV": 258.0}, "tests_of_the_method": {"The frozen removal energy in r²SCAN on a shifted 2×2 mesh": {"eV": 9.03, "difference_eV": 0.1, "difference_%": 1.1}, "The frozen removal energy in r²SCAN with harder or semicore PAW files at 600 eV": {"eV": 8.94, "difference_eV": 0.01, "difference_%": 0.1}}, "structure": {"about": "In Å, with atoms counted from 0.", "cell": [[10.845, 0.0, 0.0], [-4.937, 9.095, 0.0], [0.0, 0.0, 23.1]], "symbols": ["Ga", "Ga", "Ga", "Ga", "Ga", "Ga", "N", "N", "N", "N", "N", "N", "Ga", "Ga", "Ga", "Ga", "Ga", "Ga", "N", "N", "N", "N", "N", "N", "Ga", "Ga", "Ga", "Ga", "Ga", "Ga", "N", "N", "N", "N", "N", "N", "Ga", "Ga", "Ga", "Ga", "Ga", "Ga", "N", "N", "N", "N", "N", "N", "Ga", "Ga", "Ga", "Ga", "Ga", "Ga", "N", "N", "N", "N", "N", "N", "Ga", "Ga", "Ga", "Ga", "Ga", "Ga", "N", "N", "N", "N", "N", "N", "Ga", "Ga", "Ga", "Ga", "Ga", "Ga", "N", "N", "N", "N", "N", "N", "Ga", "Ga", "Ga", "Ga", "Ga", "Ga", "N", "N", "N", "N", "N", "N"], "positions": [[4.111, 2.416, 2.248], [1.642, 6.964, 2.248], [6.903, 3.932, 2.249], [4.434, 8.479, 2.248], [-1.15, 5.448, 2.248], [1.319, 0.9, 2.248], [3.256, 3.991, 2.0], [0.787, 8.538, 2.0], [6.048, 5.507, 2.0], [8.517, 0.959, 2.0], [-2.005, 7.022, 2.0], [0.464, 2.475, 2.0], [4.356, 5.293, 2.797], [6.825, 0.746, 2.797], [-3.697, 6.809, 2.797], [-1.228, 2.262, 2.797], [-0.904, 8.325, 2.797], [1.564, 3.777, 2.797], [3.429, 7.002, 2.882], [5.898, 2.455, 2.882], [-4.624, 8.518, 2.882], [-2.156, 3.97, 2.882], [3.105, 0.939, 2.881], [0.637, 5.486, 2.881], [5.574, 3.052, 4.779], [3.105, 7.599, 4.779], [-2.48, 4.567, 4.779], [-0.011, 0.02, 4.779], [0.313, 6.083, 4.779], [2.781, 1.536, 4.779], [4.649, 4.754, 4.729], [7.118, 0.207, 4.729], [-3.404, 6.27, 4.729], [-0.935, 1.723, 4.729], [-0.612, 7.786, 4.729], [1.857, 3.238, 4.729], [5.746, 6.062, 5.622], [8.215, 1.515, 5.622], [-2.306, 7.578, 5.622], [0.162, 3.03, 5.622], [0.486, 9.093, 5.622], [2.955, 4.546, 5.622], [4.815, 7.778, 5.649], [7.283, 3.232, 5.65], [1.699, 0.199, 5.649], [-0.77, 4.747, 5.649], [4.491, 1.715, 5.649], [2.023, 6.262, 5.649], [6.978, 3.794, 7.518], [4.509, 8.341, 7.517], [-1.075, 5.309, 7.517], [1.394, 0.762, 7.517], [1.717, 6.825, 7.517], [4.186, 2.278, 7.517], [6.046, 5.511, 7.487], [8.515, 0.963, 7.487], [-2.007, 7.026, 7.487], [0.462, 2.479, 7.487], [0.785, 8.542, 7.487], [3.254, 3.995, 7.487], [-3.717, 6.846, 8.365], [-1.248, 2.299, 8.365], [-0.925, 8.362, 8.365], [1.544, 3.814, 8.365], [6.805, 0.783, 8.365], [4.336, 5.33, 8.365], [-4.641, 8.55, 8.419], [-2.173, 4.002, 8.419], [3.088, 0.97, 8.419], [0.619, 5.518, 8.419], [5.88, 2.486, 8.419], [3.412, 7.034, 8.419], [-2.462, 4.534, 10.362], [-4.93, 9.081, 10.362], [0.33, 6.05, 10.361], [2.799, 1.502, 10.362], [3.122, 7.566, 10.361], [5.591, 3.018, 10.362], [-3.391, 6.246, 10.268], [-0.922, 1.699, 10.268], [-0.599, 7.762, 10.268], [1.87, 3.215, 10.268], [7.131, 0.183, 10.268], [4.662, 4.73, 10.268], [-2.385, 7.723, 10.914], [0.083, 3.176, 10.914], [5.344, 0.144, 10.914], [2.875, 4.691, 10.914], [8.136, 1.66, 10.914], [5.667, 6.207, 10.914], [1.696, 0.205, 11.178], [-0.773, 4.753, 11.178], [4.488, 1.721, 11.178], [2.019, 6.268, 11.178], [7.28, 3.237, 11.178], [4.811, 7.784, 11.178]], "held_atoms": [0, 1, 2, 3, 4, 5, 6, 7, 8, 9, 10, 11, 12, 13, 14, 15, 16, 17, 18, 19, 20, 21, 22, 23, 24, 25, 26, 27, 28, 29, 30, 31, 32, 33, 34, 35, 36, 37, 38, 39, 40, 41, 42, 43, 44, 45, 46, 47], "kicked_atoms": [84], "direction_of_the_kick": [0, 0, 1], "moves_of_over_0.2_Å_by_the_end_of_the_trial_at_10.3_eV": {"N 78": [-0.26, -0.31, -0.19], "N 80": [0.4, 0.05, -0.19], "Ga 84": [-0.21, 0.37, 4.75], "N 90": [-0.17, 0.31, 0.35]}}, "run_times": ["r²SCAN relaxation in VASP (96 atoms): 1,349 s on 16 vCPUs (AMD EPYC).", "single point in VASP (r²SCAN), 10 runs (95 to 96 atoms): 146 to 1,863 s each on 16 vCPUs (AMD EPYC, Intel Xeon).", "single points of a free atom or molecule in VASP, in several spin states (r²SCAN), 2 runs (1 atoms): 47 to 65 s each on 16 vCPUs (AMD EPYC, Intel Xeon).", "a leg of a r²SCAN trajectory in VASP, 18 runs (96 atoms): 3,030 to 7,393 s each on 16 vCPUs (AMD EPYC, Intel Xeon).", "single points in VASP (r²SCAN, r²SCAN+rVV10, PBEsol, RPBE), 2 runs (95 to 96 atoms): 464 to 766 s each on 16 vCPUs (AMD EPYC).", "single points of a free atom or molecule in VASP, in several spin states (r²SCAN, r²SCAN+rVV10, PBEsol, RPBE) (1 atoms): 77 s on 16 vCPUs (AMD EPYC).", "r²SCAN single point in VASP, with Bader's charges by critic2 (96 atoms): 201 s on 16 vCPUs (AMD EPYC).", "single points in VASP (r²SCAN, HSE06), 2 runs (95 to 96 atoms): 1,038 to 1,959 s each on 16 vCPUs (AMD EPYC).", "single points of a free atom or molecule in VASP, in several spin states (r²SCAN, HSE06) (1 atoms): 73 s on 16 vCPUs (AMD EPYC)."]}